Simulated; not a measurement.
{"what": "The least recoil energy that knocks SiCl₃ off a surface, as in sputtering and in the ion step of plasma atomic layer etching", "surface": "bare Si(100), with buckled dimers (p(2×2)), then modified (added HCl: 8 in the cell, or 6.8 per nm²)", "kick": "It's given to the group SiCl₃, led by its Si, along the outward normal. All its atoms get the same velocity, whereas a real collision usually hits one. Of a recoil of the Si alone, only 21% would be the motion of the group as a whole, so its threshold could be quite different.", "series": "Other records change the material, its ending, the modifier, its coverage, the kicked atoms or the angle.", "method": "Born–Oppenheimer molecular dynamics in plane-wave PAW DFT, with r²SCAN in VASP, a cutoff of 400 eV and no dipole correction. It has a shifted 2×2 mesh, Gaussian smearing of 0.08 eV, whose free energy it follows, and the PAW files Cl, H and Si.", "search": "The kicked atoms are given one common velocity, and the rest start still, at 0 K. Velocity Verlet moves them on VASP's forces, with no thermostat and a time step that keeps each move under about 0.1 Å. As bonds stretch, the electrons are solved again from spin-polarised starts, and a lower state is taken. A trial near the threshold then goes back to about where that state became the lower. The energy that it still gains is added to the outward motion of the kicked atoms and their ligands. A trial ends once the leading atom has turned back, or has come clear, with whatever it carries, by 2.5 Å more than the covalent radii's sum and at least 4 Å, or by 0.8 Å less once it's over the whole slab and pulled by under 0.2 eV/Å. One that does neither in 1.6 ps or 700 steps, or that nears the slab's next image, counts as not leaving. One that is clear counts as leaving if it has energy to spare. That is its kinetic energy along the normal, less the binding that remains and the numerical drift of the total energy, of which a hot molecule, or one with atoms that weren't kicked, is charged only its rise's share. The binding comes from the slab and the fragment calculated apart, each neutral and as it stands. Kicks are tried until one that takes it off and one that doesn't lie within 6%. That assumes that a stronger kick never does less, which can fail where the atom runs into others or can take them with it. Where that seemed likely, a weaker kick was tried too.", "limits": "This is one site and one direction, and counts only the first flight. What leaves is taken to be neutral, and the electrons stay in their lowest state that was found. Their total spin is free to change, which a real flight may be too quick for, and would then cost more. There are no vibrations, which would spread the threshold, and no spin–orbit coupling, which would lower it for a heavy open-shell atom. It isn't the ion energy at which sputtering begins, since an ion passes on only part of its energy, and that has to be turned outwards.", "check_against_measurements": "Three thresholds in r²SCAN were checked against electron-beam damage. A threshold's largest part is the energy to free an atom, which was checked by 24 elements' cohesive energies, without zero-point or spin–orbit terms. In r²SCAN those are a mean of 0.36 eV (6%) off, and the differences between elements 0.51 eV (25%), of which 94% have the right sign. The three thresholds meet the marks that were set beforehand, but those differences miss theirs, of 20%, so a comparison between elemental solids is rough. Si's own cohesive energy is 4.67 eV, 0.2% over its sublimation enthalpy at 298 K (CODATA, 1989). Its bonds to other elements weren't checked.", "slab": "Cl₈H₂₄Si₅₆, over 118 Å². The slab was cut from the bulk crystal, with 7 atomic layers and an H-capped back. The lowest 2 layers and their H are held. Of the surface before its modification: The p(2×2) buckling stands in for the real face's closely related c(4×2). The modified layer is the lowest, in r²SCAN+rVV10 in our DFT code, of those that learned potentials proposed after 17,415 trial structures. A plasma leaves a layer that is less ordered, and often thicker. Its lattice is r²SCAN+rVV10's, from our DFT code. Its free atoms were relaxed in r²SCAN in VASP, to a largest force of 0.03 eV/Å.", "threshold_in_r²SCAN": {"eV": 4.29, "between_eV": [4.117, 4.343], "found": "where the spare energy vanishes, by interpolation", "the_Si_leaves_just_above_it_as": "SiCl₃", "ratio_to_the_frozen_removal_energy": 1.48}, "the_kicked_atoms": {"about": "In r²SCAN, before the kick. Bonds are judged by distance, up to 1.25 times the covalent radii's sum, but none is counted between a compound's cations, and only one for an H on a non-metal. Bader's charges scatter by about 0.1 e between like atoms, and divide a bond between the host's own atoms unreliably.", "kicked_mass_Da": 134.4, "depth_of_the_Si_under_the_highest_atom_Å": 1.03, "bonds_to_the_rest_Å": {"Si–Si": [2.34]}, "bonds_within_the_group_Å": {"Si–Cl": [2.04, 2.04, 2.04]}, "Bader_charges_e": {"the_kicked_Si": 1.89, "the_whole_group": -0.3, "mean_of_the_atoms_that_hold_it": {"Si": 0.79}}, "the_slab's_gap_on_these_k_points_eV": 1.85}, "frozen_removal_energy": {"about": "The energy to take the kicked atoms far away with every atom frozen, theirs and the slab's, as single points on the r²SCAN structure. The slab and the free atoms are each neutral, and each the lowest that a few starting spins led to. The other methods start from r²SCAN's electronic states, and only rVV10 has long-range dispersion. Nothing relaxes, so it's more than a desorption energy.", "eV": {"r²SCAN": 2.89, "r²SCAN+rVV10": 3.24, "PBEsol": 2.99, "RPBE": 2.37, "HSE06": 2.83}, "the_methods": "agree that it costs energy", "spread_eV": 0.87, "spread_%_of_r²SCAN's": 30.3, "moments_in_r²SCAN_μB": {"free SiCl₃": 1, "the slab that is left": 1.0}}, "trials_in_r²SCAN": [{"kick_eV": 4.117, "outcome": "SiCl₃ comes clear, but would fall back", "after_fs": 223, "steps_calculated": 110, "highest_rise_of_the_group's_centre_Å": 2.34, "kinetic_energy_along_the_normal_eV": 0.01, "binding_that_remains_eV": 0.1, "spare_eV": -0.08, "gained_by_changes_of_spin_state_eV": 0.04, "drift_of_the_total_energy_%_of_the_kick": -0.6}, {"kick_eV": 4.343, "outcome": "SiCl₃ leaves", "after_fs": 203, "steps_calculated": 95, "highest_rise_of_the_group's_centre_Å": 2.51, "kinetic_energy_along_the_normal_eV": 0.1, "binding_that_remains_eV": 0.09, "spare_eV": 0.03, "gained_by_changes_of_spin_state_eV": 0.04, "drift_of_the_total_energy_%_of_the_kick": -0.8}], "the_slowest_flight_that_left": {"about": "In r²SCAN, after the kick of 4.343 eV. The rise, the kinetic energy and the pull are along the normal, for the centre of mass of the kicked atoms with any ligands that hung on them, less any that have broken away. Their moment is that within the PAW spheres, which hold only part of it.", "columns": ["fs", "rise_Å", "kinetic_energy_eV", "the_cell's_potential_energy_eV", "pull_back_eV_per_Å", "moment_μB"], "rows": [[22.79, 0.55, 3.63, 0.55, 1.95, 0.0], [44.79, 1.02, 2.67, 1.28, 2.1, 0.0], [73.39, 1.52, 1.62, 2.28, 2.13, 0.0], [112.99, 2.0, 0.63, 3.3, 1.85, 0.0], [200.99, 2.5, 0.11, 3.13, 0.21, 0.52]], "hardest_pull_eV_per_Å": 2.14, "at_a_rise_of_Å": 1.48, "as_SiCl₃_comes_clear": {"angle_from_the_normal_deg": 25, "kinetic_energy_of_its_sideways_motion_eV": 0.02, "kinetic_energy_of_its_rotation_and_vibration_eV": 0.1, "kinetic_energy_of_the_slab_eV": 0.98, "largest_move_of_an_atom_of_the_slab_Å": 0.79}}, "tests_of_the_method": {"The frozen removal energy in r²SCAN on a Γ-centred 3×3 mesh": {"eV": 2.89, "difference_eV": 0.0, "difference_%": 0.0}}, "structure": {"about": "In Å, with atoms counted from 0.", "cell": [[10.872, 0.0, 0.0], [0.0, 10.872, 0.0], [0.0, 0.0, 26.2]], "symbols": ["Si", "Si", "Si", "Si", "Si", "Si", "Si", "Si", "Si", "Si", "Si", "Si", "Si", "Si", "Si", "Si", "H", "H", "H", "H", "H", "H", "H", "H", "H", "H", "H", "H", "H", "H", "H", "H", "Si", "Si", "Si", "Si", "Si", "Si", "Si", "Si", "Si", "Si", "Si", "Si", "Si", "Si", "Si", "Si", "Si", "Si", "Si", "Si", "H", "Cl", "H", "Cl", "H", "Cl", "H", "Cl", "Si", "Si", "Si", "Si", "Si", "Si", "Si", "Si", "Si", "Si", "Si", "Si", "Si", "Si", "Si", "Si", "Si", "Si", "Si", "Si", "H", "Cl", "H", "Cl", "H", "Cl", "H", "Cl"], "positions": [[5.436, 5.436, 2.928], [8.154, 8.154, 2.928], [5.436, 0.0, 2.928], [8.154, 2.718, 2.928], [0.0, 5.436, 2.928], [2.718, 8.154, 2.928], [0.0, 0.0, 2.928], [2.718, 2.718, 2.928], [9.513, 6.795, 4.287], [1.359, 9.513, 4.287], [9.513, 1.359, 4.287], [1.359, 4.077, 4.287], [4.077, 6.795, 4.287], [6.795, 9.513, 4.287], [4.077, 1.359, 4.287], [6.795, 4.077, 4.287], [4.622, 4.638, 2.007], [6.25, 6.233, 2.007], [7.356, 7.339, 2.007], [8.951, 8.968, 2.007], [4.644, 10.056, 2.0], [6.227, 0.815, 2.0], [7.338, 1.927, 2.0], [8.969, 3.509, 2.0], [0.791, 6.251, 2.0], [10.08, 4.62, 2.0], [3.533, 8.945, 2.0], [1.903, 7.362, 2.0], [0.814, 0.798, 2.007], [10.057, 10.074, 2.007], [1.92, 1.904, 2.007], [3.515, 3.532, 2.007], [8.175, 5.414, 5.642], [0.004, 8.15, 5.638], [8.159, -0.004, 5.649], [10.842, 2.748, 5.642], [1.359, 6.799, 7.004], [4.072, 9.516, 7.085], [1.355, 1.363, 6.909], [4.087, 4.068, 6.999], [0.023, 5.484, 8.422], [2.674, 8.131, 8.43], [0.041, 0.036, 8.292], [2.681, 2.68, 8.289], [4.06, 6.698, 9.695], [6.875, 9.524, 9.689], [4.034, 1.416, 9.732], [6.732, 4.116, 9.738], [3.22, 4.919, 10.931], [7.634, 5.996, 13.187], [2.856, -0.141, 11.053], [4.932, 3.211, 10.959], [4.845, 7.479, 10.672], [9.303, 6.571, 14.215], [3.874, -1.161, 11.451], [6.303, 7.538, 13.23], [6.066, 8.724, 10.627], [6.808, 4.428, 14.199], [5.298, 2.832, 12.341], [2.671, 5.517, 12.836], [13.611, -0.022, 5.642], [5.44, 2.715, 5.638], [13.594, -5.44, 5.649], [16.278, -2.688, 5.642], [6.795, 1.363, 7.004], [9.508, 4.081, 7.085], [6.791, -4.073, 6.909], [9.523, -1.368, 6.999], [5.458, 0.048, 8.422], [8.109, 2.695, 8.429], [5.476, -5.399, 8.292], [8.117, -2.756, 8.29], [9.496, 1.263, 9.694], [12.311, 4.087, 9.689], [9.47, -4.019, 9.733], [12.168, -1.32, 9.739], [8.655, -0.516, 10.931], [13.066, 0.56, 13.187], [8.293, -5.578, 11.053], [10.367, -2.224, 10.96], [10.28, 2.045, 10.671], [14.73, 1.148, 14.214], [9.31, -6.599, 11.449], [11.724, 2.092, 13.231], [11.503, 3.288, 10.628], [12.253, -1.015, 14.2], [10.732, -2.603, 12.343], [8.106, 0.084, 12.834]], "held_atoms": [0, 1, 2, 3, 4, 5, 6, 7, 8, 9, 10, 11, 12, 13, 14, 15, 16, 17, 18, 19, 20, 21, 22, 23, 24, 25, 26, 27, 28, 29, 30, 31], "kicked_atoms": [49, 53, 55, 57], "direction_of_the_kick": [0, 0, 1], "moves_of_over_0.2_Å_by_the_end_of_the_trial_at_4.343_eV": {"Si 47": [-0.02, -0.03, 0.22], "Si 49": [0.06, -0.07, 2.45], "Cl 53": [0.28, -0.26, 2.17], "Cl 55": [0.14, -0.17, 3.23], "H 56": [-0.02, 0.08, 0.2], "Cl 57": [0.23, -0.31, 2.18], "H 58": [-0.13, 0.05, 0.2], "Si 74": [0.03, 0.02, 0.22], "H 82": [-0.28, 0.3, 0.68], "H 86": [-0.01, 0.12, 0.18]}}, "run_times": ["r²SCAN relaxation in VASP (88 atoms): 263 s on 32 vCPUs (Intel Xeon).", "single point in VASP (r²SCAN), 6 runs (84 to 88 atoms): 105 to 324 s each on 32 vCPUs (AMD EPYC, Intel Xeon).", "single points of a free atom or molecule in VASP, in several spin states (r²SCAN), 3 runs (4 atoms): 52 to 64 s each on 16 vCPUs (AMD EPYC).", "a leg of a r²SCAN trajectory in VASP, 4 runs (88 atoms): 747 to 4,549 s each on 32 vCPUs (AMD EPYC, Intel Xeon).", "single points in VASP (r²SCAN, r²SCAN+rVV10, PBEsol, RPBE), 2 runs (84 to 88 atoms): 157 to 297 s each on 32 vCPUs (AMD EPYC, Intel Xeon).", "single points of a free atom or molecule in VASP, in several spin states (r²SCAN, r²SCAN+rVV10, PBEsol, RPBE) (4 atoms): 77 s on 16 vCPUs (Intel Xeon).", "r²SCAN single point in VASP, with Bader's charges by critic2 (88 atoms): 147 s on 32 vCPUs (AMD EPYC).", "single points in VASP (r²SCAN, HSE06), 2 runs (84 to 88 atoms): 1,016 to 1,427 s each on 32 vCPUs (AMD EPYC, Intel Xeon).", "single points of a free atom or molecule in VASP, in several spin states (r²SCAN, HSE06) (4 atoms): 79 s on 16 vCPUs (AMD EPYC)."]}